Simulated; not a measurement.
{"formula": "Ag2NiO2", "space_group": "R-3m", "property": "relaxed structure and formation energy", "method": {"name": "r²SCAN+U (U = 2.4 eV on Ni)", "program": "dft", "known_error": "On oxides and halides with a U in our tests, it missed measured formation enthalpies by 0.03 eV per atom and volumes by 1% on average. Its competing phases and elements may have used any of our builds. Put on one zero, their energies agreed within 0.13 meV per atom in nine of ten, but about one magnetic run in fifty ended in another state."}, "notes": ["A learned potential took the relaxation's first steps, and DFT finished it. No distortion of lower symmetry was looked for, except any that an order of spins or orbitals brings, so the crystal may be unstable against one.", "The hull is built from a list of measured and predicted phases of these elements, in the same method. Most of those were relaxed by a learned potential and then loosely by DFT, which in a few left the potential's cell as it was.", "The energies of the metals with a U, and of O₂, F₂ and Cl₂, each have a shift that is fitted to measured formation enthalpies.", "The states at the Fermi level are averaged over about 0.1 eV.", "The formation energy is relative to fcc Ag, Ni's fitted energy and O₂'s fitted energy.", "r²SCAN+U can choose the wrong magnetic order, or give one to a crystal that really has none."], "caution": "Some of these results are doubtful; see the notes after them.", "structure": {"cell": {"a": 2.967, "c": 23.437}, "sites": [["Ag", "6c", 0, 0, 0.2146], ["Ni", "3a", 0, 0, 0], ["O", "6c", 0, 0, 0.3788]], "relaxed_in": "r²SCAN+U (U = 2.4 eV on Ni)", "before_relaxation": {"source": "a measured one from the Crystallography Open Database", "space_group": "R-3m", "cell": {"a": 2.915, "c": 24.092}, "sites": [["Ag", "6c", 0, 0, 0.2137], ["Ni", "3a", 0, 0, 0], ["O", "6c", 0, 0, 0.3762]]}}, "values": {"formation_energy_eV_per_atom": -0.585, "energy_above_hull_meV_per_atom": 32, "band_gap_eV": 0.0, "states_at_fermi_level_per_eV_per_atom": 0.29, "unenhanced_sommerfeld_coefficient_mJ_per_K2_per_mol_of_atoms": 0.68, "density_g_per_cm3": 8.55, "volume_Å3_per_atom": 11.91, "magnetic_order": "antiferromagnetic", "kind_of_order_is_decided_in_this_method": true, "net_moment_μB_per_formula_unit": 0.0, "dimensions_of_bonding": 3, "is_polar": false, "nearest_neighbours_Å": {"Ni–O": 2.02, "Ag–O": 2.42}, "neighbours": {"Ag": "3 O at 2.42 Å and 9 Ag (3 at 2.83 and 6 at 2.97 Å)", "Ni": "6 O at 2.02 Å [NiO₆ octahedron, angles 85 to 95°]", "O": "3 Ni at 2.02 Å and 3 Ag at 2.42 Å"}, "shortest_distances_of_other_pairs_Å": {"Ni–Ni": 2.97, "Ag–Ni": 3.27}, "lowest_mixture_of_other_formulas": [{"formula": "Ag3O", "space_group": "P-31m", "share_of_atoms": 0.4, "formation_energy_eV_per_atom": -0.165, "structure_is_from": "the Materials Project"}, {"formula": "AgNiO2", "space_group": "P6_3/mmc", "share_of_atoms": 0.4, "formation_energy_eV_per_atom": -0.76, "structure_is_from": "the Materials Project"}, {"formula": "NiO", "space_group": "Fm-3m", "share_of_atoms": 0.2, "formation_energy_eV_per_atom": -1.234, "structure_is_from": "the Materials Project"}], "energy_above_that_mixture_meV_per_atom": 32}, "measured": ["Measured at an unlisted temperature: a = 2.915 Å and c = 24.092 Å (Wedig et al., Solid State Sciences 8, 753, 2006; COD 1528977). The relaxed volume is 0.8% larger. In the measured cell, the relaxed fractional coordinates put every atom within 0.07 Å of its measured place. One Ag atom's 3 nearest O in the measured crystal lie at a mean of 2.50 Å, and in the relaxed one the same atoms lie at a mean of 2.43 Å. Either the calculation or the measurement may be at fault, since published coordinates are often much less sure than the cell.", "The measured Weiss temperature is 10 K, from a fit above the structural transition at 260 K, from the magnetic susceptibility, on a powder (Yoshida et al., arXiv:cond-mat/0512524, 2005).", "Measured on NiAg2O2 (C2/m): Sommerfeld coefficient 3.76 mJ/(K² mol of atoms) (below 11 K, by heat-relaxation calorimetry, on a powder).", "Measured: volume 11.82 Å³/atom (diffraction)."], "notes_on_the_results": {"notes": ["Through its 3 O, Ag shares edges with 3 Ni, and corners with 6 Ag (Ag–O–Ag 75°) and 3 Ni. Through its 6 O, Ni shares edges with 6 Ag and 6 Ni, and corners with 6 Ag.", "Another structure of this formula, a measured one (COD 1509682) in space group C2/m, is level with the crystal, and has nearly the same volume.", "The relaxed crystal is itself among the listed phases, one from the Materials Project, and the Materials Project or the COD lists a sample in its space group.", "Occupations of the d shells' natural orbitals, out of 1 for each spin, with U = 2.4 eV on Ni: Ni, majority 1.00, 0.99 × 2, 0.92 × 2 and minority 1.00 × 3, 0.20 × 2.", "The electrons with a U may settle in several states, and this is the lowest that a search found in this cell.", "Its electrons could fill whole bands, but these overlap the next by at least 0.89 eV.", "The crystal comes out as a metal with its U, which suits insulators: a U favours moments, and an order of charges or orbitals that would open a gap can be missed."]}, "run_times": {"relaxation_and_ground_state": ["r²SCAN+U single point, 11 runs: from 6 s (5 atoms, 784 k-points, light settings) to 28 s (5 atoms, 1,936 k-points, spin-polarised) on 4 vCPUs (AMD EPYC), summing to 2.4 min.", "r²SCAN+U single point, 8 runs (spin-polarised): from 11 s (10 atoms, 968 k-points) to 43 s (20 atoms, 400 k-points) on 16 vCPUs (AMD EPYC), summing to 3.1 min.", "r²SCAN+U search for the lowest filling of the orbitals, 2 runs (spin-polarised, light settings): 5 s (5 atoms, 49 k-points) and 6 s (10 atoms, 25 k-points) on 4 vCPUs (AMD EPYC).", "r²SCAN+U relaxation, 2 runs (spin-polarised): 13 s (5 atoms, 722 k-points, 7 steps) and 56 s (20 atoms, 180 k-points, 9 steps) on 16 vCPUs (AMD EPYC).", "r²SCAN+U single point with band energies (10 atoms, 968 k-points, bands at 196 k-points, spin-polarised): 25 s on 16 vCPUs (AMD EPYC).", "Together these used 85 vCPU-minutes."]}}